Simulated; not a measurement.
{"formula": "InGa3Se4", "space_group": "P6_3mc", "property": "piezoelectric response", "method": {"name": "r²SCAN+rVV10, from the Berry phases and stresses of strained cells, the Born charges and the vibrations at Γ, at 0 K, with the response to a field in r²SCAN", "program": "dft", "known_error": "In our tests of r²SCAN on three crystals like wurtzite, d₃₃ was 2 to 20% from the measured one, and a soft crystal's coefficients, or those whose electrons' and atoms' parts largely cancel, can be much further off."}, "notes": ["The coefficients are the independent ones of one domain, in Voigt's notation, with x along a and y in the plane of a and b. e is for a held strain, and d for a free crystal. Both change sign in the inverted crystal.", "The remaining notes are on the crystal's structure and ground state.", "The gap in r²SCAN+rVV10 is typically 20 to 30% too narrow, by our tests."], "caution": "Some of these results are doubtful; see the notes after them.", "structure": {"cell": {"a": 3.814, "c": 32.636}, "sites": [["In", "2a", 0, 0, 0], ["Ga", "2a", 0, 0, 0.08], ["Ga", "2b", "1/3", "2/3", 0.249], ["Ga", "2b", "1/3", "2/3", 0.3236], ["Se", "2a", 0, 0, 0.2143], ["Se", "2a", 0, 0, 0.3581], ["Se", "2b", "1/3", "2/3", 0.4577], ["Se", "2b", "1/3", "2/3", 0.6148]], "relaxed_in": "r²SCAN+rVV10", "starting_structure": "a calculated one, made by putting other elements into a structure from the Materials Project or the Crystallography Open Database and relaxing it with the learned potential PET-OMat"}, "values": {"largest_longitudinal_e_C_per_m2": 0.03, "largest_longitudinal_d_pC_per_N": 0.9, "largest_shear_d_pC_per_N": 0.5, "size_of_hydrostatic_d_pC_per_N": 1.4, "largest_longitudinal_g_mV_m_per_N": 15.1, "largest_thickness_coupling_k2_percent": 0.1, "largest_shear_thickness_coupling_k2_percent": 0.0, "largest_clamped_film_e31f_C_per_m2": 0.03, "largest_harvesting_figure_GPa": 0.02, "e_C_per_m2": {"e15": 0.0, "e31": -0.04, "e33": -0.04}, "d_pC_per_N": {"d15": 0.4, "d31": -0.3, "d33": -0.9}, "elastic_constants_GPa": {"C11": 93.3, "C12": 26.6, "C13": 10.5, "C33": 33.7, "C44": 9.3}}, "ground_state": {"method": "r²SCAN+rVV10", "program": "dft", "energy_above_hull_meV_per_atom": 19, "magnetic_order": "none"}, "notes_on_the_results": {"notes": ["The longitudinal e is largest in size along c, at −0.03 C/m². Of that, 0.00 comes from the electrons with the atoms held, and −0.03 from the atoms' shifts.", "A plate's most nearly longitudinal thickness vibration has a coupling k² of up to 0.1%, with the plate's normal along c. Along it, the static permittivity with the cell held is 6.5, and the stiffness against stretching is 34 GPa. A shear thickness vibration's k² is under 0.1% in any cut.", "In a film that its substrate holds in the plane, the transverse coefficient e₃₁,f, which is the charge on its faces for a stretch in the plane, is up to 0.03 C/m² in size, with the film's normal along c. The harvesting figure e₃₁,f²/ε is under 0.1 GPa.", "In size, the largest longitudinal d is 0.9 pC/N, along c. The largest voltage coefficient g of a plate with electrodes on its faces, which is d over the free crystal's permittivity, both along its normal, is 15.1 mV m/N, along c. The largest shear coefficient of any cut is 0.5 pC/N in size, with the field along any direction 31° from c, and the shear in a plane that contains the field. The hydrostatic coefficient, which is the polarisation that an equal pressure on all sides gives, is 1.4 pC/N in size. For a field along the polar axis, in whichever sense gives the larger result, the least of the three principal strain coefficients is 0.3 pC/N. That is no further from zero than its error of 0.8 pC/N, so its sign isn't settled.", "No total e here reaches 0.1 C/m², and two programs' values can differ by 0.02 C/m², so e and the figures that follow from it are rough.", "The lowest vibration at Γ, at 12 cm⁻¹, is too near zero to tell whether the crystal would distort."]}, "run_times": {"this_property": ["r²SCAN+rVV10 finite-difference Γ-point phonons with their ground state (16 atoms, 64 k-points): 5.6 min on 4 vCPUs (Intel Xeon 6975P-C).", "r²SCAN DFPT permittivity and Born charges with their ground state (16 atoms, 64 k-points, 128-point k-mesh for the density and further k-points of its own for the field's response): 9.0 min on 4 vCPUs (Intel Xeon Platinum 8175M).", "r²SCAN+rVV10 single point with Berry-phase polarisation, 5 runs (16 atoms, 81 k-points): 15 to 57 s each on 4 vCPUs, summing to 3.0 min.", "Together these used 71 vCPU-minutes."]}}